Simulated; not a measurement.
{"formula": "Y2TiRh2", "space_group": "C2/c", "property": "Bader charges", "method": {"name": "r²SCAN, with Bader's analysis of the density", "program": "our DFT code", "known_error": "In our tests on over 100 crystals, our DFT code's and VASP's mean charges of an element differed by 0.01 e in the median, and by about 0.3 e at most, in perchlorates, where our DFT code's match a calculation with all the electrons."}, "notes": ["A Bader charge is not an oxidation state: in a salt it's usually smaller, and in an alloy it also counts how the atoms share the space.", "Our own script averages the atoms' charges, and gives any maximum of the density on a bond between two like atoms of a non-metal or metalloid to those atoms.", "Electrons between the atoms, as in an electride, count as an atom's unless the density has a maximum there."], "caution": "The crystal's structure or ground state is in some doubt; see the notes after the results.", "structure": {"cell": {"a": 10.229, "b": 5.719, "c": 7.328, "beta": 102.5}, "sites": [["Y", "8f", 0.1484, 0.1236, 0.1491], ["Ti", "4e", 0, 0.6066, 0.25], ["Rh", "8f", 0.1312, 0.362, 0.5005]], "relaxed_in": "r²SCAN", "starting_structure": "a calculated one from the Alexandria database"}, "values": {"mean_charges_e": {"Y": 1.56, "Ti": 0.84, "Rh": -1.98}, "mean_basin_volumes_Å3": {"Y": 16.8, "Ti": 15.3, "Rh": 27.8}}, "ground_state": {"method": "r²SCAN", "program": "our DFT code", "energy_above_hull_meV_per_atom": 20, "magnetic_order": "antiferromagnetic", "kind_of_order_is_decided_in_this_method": false}, "notes_on_the_results": {"notes": ["The remaining notes are on the crystal's structure and ground state.", "The magnetic order is undecided, since the lowest states are too close to rank with confidence. DFT often gives a metal weak moments that the real one lacks, so this one's may not be real."]}, "run_times": {"this_property": ["Our DFT code, r²SCAN single point with Bader charges (20 atoms, 240 k-points, spin-polarised): 6.9 min on 16 vCPUs (AMD EPYC)."]}}